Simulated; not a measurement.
{"formula": "ScMgGa4", "space_group": "Immm", "property": "optical response and colour of a metal", "method": {"name": "r²SCAN", "program": "dft", "known_error": "In our tests on 21 metals, its reflectance near 633 nm missed the measured one by 4 percentage points in the median, but by 19 to 28 in copper, TiN and AuAl₂, and in an earlier test by 38 in VN."}, "notes": ["The spectrum is that of independent particles, without local fields or spin–orbit coupling. The free electrons' damping isn't calculated, but taken as 0.1 eV. The transitions between bands are smeared by 0.1 eV, and their lifetimes, which would smooth peaks and dips, are left out.", "A reflectance is a flat surface's at normal incidence, and the colour is that of its mirror reflection in daylight. They and ε are means over polarisations. The film is free-standing and has that mean ε, and the sunlight is AM1.5G. The sphere is far smaller than the wavelength, and a value for a range is a mean over photon energy. The dip is the lowest clear local minimum from 390 to 750 nm, and its place is only rough.", "The lowest plasmon is taken as the first energy at which ε₁ rises through zero with an ε₂ under 2, or under 5 if that zero is sharp. The strongest peak of energy loss can lie far higher. Over 8 eV ε₁ often grazes zero, so the plasmon can be many eV wide, and another zero could have counted. Its energy hasn't been tested against measurement."], "values": {"unscreened_plasma_energy_of_free_electrons_eV": 5.08, "least_unscreened_plasma_energy_over_polarisations_eV": 3.93, "polarisation_of_plasmon_and_onset": "along a", "lowest_plasmon_eV": 14.19, "interband_onset_eV": null, "reflectance_percent": {"450 nm": 64, "550 nm": 64, "633 nm": 64, "650 nm": 64}, "permittivity_at_633_nm": {"ε1": -4.1, "ε2": 35}, "dip_in_reflectance": {"wavelength_nm": 700, "reflectance_percent": 63}, "interband_ε2": {"0.5 eV": 41, "0.75 eV": 51, "1 eV": 44, "1.25 eV": 42, "1.5 eV": 41, "2 eV": 34, "3 eV": 23, "5 eV": 7.4}, "plasmonic_quality_−ε1/ε2_at_633_nm": 0.12, "colour_CIELAB": {"L*": 84, "a*": 0, "b*": 0, "C*": 0}, "sunlight_absorbed_by_an_opaque_piece_percent": 34, "daylight_through_a_10_nm_film_percent": 13, "width_of_hyperbolic_range_eV": 0.0, "absorption_of_a_small_sphere_in_water_um2_per_um3": {"400 to 700 nm": 9.1, "700 to 1350 nm": 3.4}, "mean_interband_ε2_from_800_to_2500_nm": 44}, "structure": {"cell": {"a": 4.296, "b": 6.402, "c": 7.717}, "sites": [["Sc", "2a", 0, 0, 0], ["Mg", "2d", 0.5, 0, 0.5], ["Ga", "8l", 0, 0.2174, 0.334]], "relaxed_in": "r²SCAN", "starting_structure": "a calculated one from the Alexandria database"}, "ground_state": {"method": "r²SCAN", "program": "dft", "energy_above_hull_meV_per_atom": 31, "magnetic_order": "none"}, "notes_on_the_results": {"notes": ["The free electrons' plasma energy is 5.08 eV (5.7 along a, 3.9 along b and 5.4 along c). The plasmon is given for light polarised along a, where the crystal conducts best. That polarisation's ε₁ first rises through zero at 1.72 eV, but with an ε₂ of 23 that is too damped to count as a plasmon. The lowest zero that is sharp, or has little loss, is the plasmon at 14.19 eV.", "Up to 8 eV, the mean ε₂ of the transitions between bands has a local peak of 51 at 0.8 eV. For light polarised along a, the ε₂ of the transitions between bands is already over 1 at 0.3 eV, the lowest energy that is looked at, so no onset is given. A clear window, in which it stays under 1 just above the plasmon, is looked for only where the plasmon lies under 5 eV.", "At 633 nm, by axis, ε is 2.2 + 25i along a, −1.8 + 45i along b and −13 + 35i along c. Depending on the polarisation, it reflects 56% along a, 66% along b and 69% along c, a contrast of 13 points.", "The absorption of a small sphere of it in water has no strong, clear peak between 0.5 and 5 eV, but rises to 54 μm² per μm³ by 5 eV. The sphere's plasmon needs ε₁ near −3.5 and a small ε₂.", "From 0.66 eV to 2.13 eV, ε₁ is negative for one polarisation and positive for another, and that is the widest of several such stretches. But to count as hyperbolic it has to be larger in size than ε₂ in both, and no such range is 0.05 eV wide. Within that stretch it comes nearest at 1.08 eV, where ε is −22 + 36i along a, 29 + 32i along b and −5.0 + 63i along c."]}, "run_times": {"this_property": ["r²SCAN single point with independent-particle optics (6 atoms, 600 k-points, 300-point k-mesh for the optics, 75 bands, k·p interpolation between the k-points): 82 s on 4 vCPUs (Intel Xeon)."]}}